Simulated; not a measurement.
{"formula": "Ti4NbZn", "space_group": "C2/m", "property": "magnetic moments under pressure", "method": {"name": "r²SCAN, from cells of slightly less and more volume with the shape and atoms relaxed, at 0 K", "program": "dft", "known_error": "In our tests of r²SCAN on three strongly magnetic metals, the net moment's fall with pressure was within 12% of the measured one in two of them, but three times too small in YFe₂, and in 29 crystals whose d ln m/d ln V was 1 or more, another meta-GGA found no magnetic order in half, and typically differed by a factor of two in the rest."}, "caution": "The crystal's structure or ground state is in some doubt; see the notes after the results.", "structure": {"cell": {"a": 9.374, "b": 3.758, "c": 6.051, "beta": 110.52}, "sites": [["Ti", "4i", 0.3375, 0, 0.173], ["Ti", "4i", 0.3327, 0, 0.659], ["Nb", "2a", 0, 0, 0], ["Zn", "2c", 0, 0, 0.5]], "relaxed_in": "r²SCAN", "starting_structure": "a calculated one from the Alexandria database"}, "values": {"log_moment_slope_with_log_volume": 5.46, "hydrostatic_bulk_modulus_GPa": 120}, "ground_state": {"method": "r²SCAN", "program": "dft", "energy_above_hull_meV_per_atom": 46, "magnetic_order": "antiferromagnetic", "kind_of_order_is_decided_in_this_method": false}, "notes_on_the_results": {"notes": ["With 2% less and more volume (steps of 0.02 in ln V), and the shape and atoms relaxed, in the same magnetic order, the pressure changes by +2.50 and −2.30 GPa, which is a bulk modulus of 120 GPa. Each 1% of volume changes a by 0.32%, b by 0.44% and c by 0.27%, and the angles too.", "The integral of the spin density's size, which is 0.23 μB per atom, changes by −10.09% when squeezed and by +11.77% when stretched, so d ln m/d ln V is 5.46.", "The remaining notes are on the crystal's structure and ground state.", "The magnetic order is undecided, since the lowest states are too close to rank with confidence. DFT often gives a metal weak moments that the real one lacks, so this one's may not be real."]}, "run_times": {"this_property": ["r²SCAN relaxation in a fixed cell, 9 runs (12 atoms, 432 k-points, spin-polarised): from 25 s (1 step) to 67 s (3 steps) on 16 vCPUs (Intel Xeon), summing to 7.8 min."]}}